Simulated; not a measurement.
{"formula": "SrCa4Mg2", "space_group": "Cmmm", "property": "optical response and colour of a metal", "method": {"name": "r²SCAN", "program": "dft", "known_error": "In our tests on 21 metals, its reflectance near 633 nm missed the measured one by 4 percentage points in the median, but by 19 to 28 in copper, TiN and AuAl₂, and in an earlier test by 38 in VN."}, "notes": ["The spectrum is that of independent particles, without local fields or spin–orbit coupling. The free electrons' damping isn't calculated, but taken as 0.1 eV. The transitions between bands are smeared by 0.1 eV, and their lifetimes, which would smooth peaks and dips, are left out.", "A reflectance is a flat surface's at normal incidence, and the colour is that of its mirror reflection in daylight. They and ε are means over polarisations. The film is free-standing and has that mean ε, and the sunlight is AM1.5G. The sphere is far smaller than the wavelength, and a value for a range is a mean over photon energy.", "The lowest plasmon is taken as the first energy at which ε₁ rises through zero with an ε₂ under 2, or under 5 if that zero is sharp. The strongest peak of energy loss can lie far higher."], "values": {"unscreened_plasma_energy_of_free_electrons_eV": 3.49, "least_unscreened_plasma_energy_over_polarisations_eV": 2.98, "polarisation_of_plasmon_and_onset": "along c", "lowest_plasmon_eV": 4.18, "interband_onset_eV": null, "width_of_clear_window_above_plasmon_eV": 0.0, "reflectance_percent": {"450 nm": 58, "550 nm": 70, "633 nm": 77, "650 nm": 79}, "permittivity_at_633_nm": {"ε1": -8.4, "ε2": 3.8}, "interband_ε2": {"0.5 eV": 81, "0.75 eV": 35, "1 eV": 19, "1.25 eV": 9.7, "1.5 eV": 6.0, "2 eV": 3.6, "3 eV": 3.0, "5 eV": 2.2}, "plasmonic_quality_−ε1/ε2_at_633_nm": 2.2, "colour_CIELAB": {"L*": 87, "a*": 3, "b*": 10, "C*": 10}, "sunlight_absorbed_by_an_opaque_piece_percent": 23, "daylight_through_a_10_nm_film_percent": 63, "width_of_hyperbolic_range_eV": 0.0, "absorption_of_a_small_sphere_in_water_um2_per_um3": {"400 to 700 nm": 65, "700 to 1350 nm": 4.3}, "mean_interband_ε2_from_800_to_2500_nm": 24}, "structure": {"cell": {"a": 6.039, "b": 22.669, "c": 4.01}, "sites": [["Sr", "2a", 0, 0, 0], ["Ca", "4i", 0, 0.3046, 0], ["Ca", "4j", 0, 0.1531, 0.5], ["Mg", "4j", 0, 0.4323, 0.5]], "relaxed_in": "r²SCAN", "starting_structure": "a calculated one from the Alexandria database"}, "ground_state": {"method": "r²SCAN", "program": "dft", "energy_above_hull_meV_per_atom": 93, "magnetic_order": "none"}, "notes_on_the_results": {"notes": ["The free electrons' plasma energy is 3.49 eV (3.0 along a, 3.6 along b and 3.8 along c). The plasmon is given for light polarised along c, where the crystal conducts best. With the transitions between bands, the lowest plasmon lies at 4.18 eV, where that polarisation's ε₁ rises through zero and ε₂, with the free electrons' part, is 1.5. By axis, the lowest plasmons are: none under 8 eV along a, none under 8 eV along b and 4.18 eV along c.", "Up to 8 eV, the mean ε₂ of the transitions between bands has a local peak of 2.7 at 4.7 eV. For light polarised along c, the ε₂ of the transitions between bands is already over 1 at 0.3 eV, the lowest energy that is looked at, so no onset is given. It is over 1 at the plasmon, so no clear window, in which it would stay under 1, opens there.", "At 633 nm, depending on the polarisation, it reflects 74% along a, 75% along b and 84% along c, a contrast of 10 points.", "Between 0.5 and 5 eV, a small sphere of it in water absorbs with its most prominent peak at 3.40 eV, where its cross-section for each volume is 127 μm² per μm³ and ε is −3.1 + 2.6i for the polarisation that absorbs most. The sphere's plasmon needs ε₁ near −3.5 and a small ε₂.", "From 4.19 eV to 4.64 eV, ε₁ is negative for one polarisation and positive for another. But to count as hyperbolic it has to be larger in size than ε₂ in both, and no such range is 0.05 eV wide. Within that stretch it comes nearest at 4.32 eV, where ε is −1.0 + 2.2i along a, −0.29 + 2.4i along b and 0.34 + 2.0i along c."]}, "run_times": {"this_property": ["r²SCAN single point with independent-particle optics (7 atoms, 216 k-points, 108-point k-mesh for the optics, 134 bands, k·p interpolation between the k-points): 82 s on 4 vCPUs (AMD EPYC)."]}}